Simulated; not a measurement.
{"formula": "CoSb2O6", "space_group": "P4_2/mnm", "property": "formation and cohesive energy", "units": {"formation energy": "eV per atom", "cohesive energy": "eV per atom"}, "notes": ["The measured volume is a single paper's, mostly at room temperature, and other papers' can differ from it by 1 or 2%.", "These energies are for 0 K, without zero-point motion, and without spin–orbit coupling unless their method names it.", "The starting structure is a measured one from the Crystallography Open Database, with 18 atoms in the primitive cell.", "The ground states with a U are in r²SCAN+U (U = 2.3 eV on Co) and PBE+U (U = 3.32 eV on Co).", "Each ground state has the lowest of a few collinear magnetic orders, which needn't be the real crystal's.", "A method without structure_from relaxed the crystal itself. Its time sums all of its runs on this crystal, with any search of magnetic orders. A method with structure_from starts from that ground state, whose runs its time leaves out, and so does one with relaxed_again_from, which then relaxes the crystal by its own method. Runs on elements and free atoms, which many crystals share, are mostly left out too. Machines differ, so like runs' times can differ severalfold. K-points are counted before symmetry."], "notes_on_several_methods": [{"methods": ["LDA", "BLYP", "PBE", "PBEsol", "revPBE", "RPBE", "BEEF-vdW", "optB86b-vdW", "optB88-vdW", "PBE+D3", "rev-vdW-DF2", "revPBE+D3", "rVV10", "vdW-DF-cx", "vdW-DF2", "vdW-DF3-opt2", "revTPSS", "r²SCAN in VASP 6.6.1"], "note": "The ground state's runs didn't search the filling of the open d or f shell, so a state of lower energy, perhaps with a gap, may have been missed."}], "calculated": {"the local density approximation": [{"method": "LDA", "program": "our DFT code", "notes": ["Its PAW files were made for PBE, and in tests two programs' LDA formation energies typically differed by 0.01 eV per atom, and by 0.02 in oxides."], "values": {"formation energy": -1.518}, "volume_above_measured_percent": -1.4, "magnetic_order": "antiferromagnetic", "vCPU_hours": 2.0, "longest_run": "Our DFT code, LDA single point with band energies (36 atoms, 224 k-points, bands at 130 k-points, spin-polarised): 1.9 min on 16 vCPUs (AMD EPYC)"}], "GGAs": [{"method": "BLYP", "program": "our DFT code", "values": {"formation energy": -1.188}, "volume_above_measured_percent": 8.8, "magnetic_order": "antiferromagnetic", "vCPU_hours": 3.8, "longest_run": "Our DFT code, BLYP single point with band energies (36 atoms, 216 k-points, bands at 122 k-points, spin-polarised): 5.7 min on 16 vCPUs (AMD EPYC)"}, {"method": "PBE", "program": "our DFT code", "values": {"formation energy": -1.212}, "volume_above_measured_percent": 5.3, "magnetic_order": "antiferromagnetic", "vCPU_hours": 2.8, "longest_run": "Our DFT code, PBE single point with band energies (36 atoms, 216 k-points, bands at 129 k-points, spin-polarised): 3.8 min on 16 vCPUs (Intel Xeon)"}, {"method": "PBEsol", "program": "our DFT code", "values": {"formation energy": -1.297}, "volume_above_measured_percent": 1.6, "magnetic_order": "antiferromagnetic", "vCPU_hours": 4.3, "longest_run": "Our DFT code, PBEsol single point with band energies (36 atoms, 256 k-points, bands at 129 k-points, spin-polarised): 6.0 min on 16 vCPUs (Intel Xeon)"}, {"method": "revPBE", "program": "our DFT code", "values": {"formation energy": -1.063}, "volume_above_measured_percent": 7.4, "magnetic_order": "antiferromagnetic", "vCPU_hours": 3.5, "longest_run": "Our DFT code, revPBE single point with band energies (36 atoms, 216 k-points, bands at 129 k-points, spin-polarised): 4.8 min on 16 vCPUs (Intel Xeon)"}, {"method": "RPBE", "program": "our DFT code", "values": {"formation energy": -1.057}, "volume_above_measured_percent": 8.2, "magnetic_order": "antiferromagnetic", "vCPU_hours": 3.1, "longest_run": "Our DFT code, RPBE single point with band energies (36 atoms, 216 k-points, bands at 120 k-points, spin-polarised): 3.1 min on 16 vCPUs (Intel Xeon)"}], "GGAs with dispersion forces": [{"method": "BEEF-vdW", "program": "VASP 6.6.1", "values": {"formation energy": -1.228}, "volume_above_measured_percent": 6.5, "magnetic_order": "antiferromagnetic, undecided"}, {"method": "optB86b-vdW", "program": "VASP 6.6.1", "values": {"formation energy": -1.363}, "volume_above_measured_percent": 3.4, "magnetic_order": "antiferromagnetic"}, {"method": "optB88-vdW", "program": "VASP 6.6.1", "values": {"formation energy": -1.408}, "volume_above_measured_percent": 4.4, "magnetic_order": "antiferromagnetic"}, {"method": "PBE+D3", "program": "our DFT code", "caution": "Some of these results are doubtful; see the notes after them.", "values": {"formation energy": -1.289}, "volume_above_measured_percent": 4.3, "magnetic_order": "antiferromagnetic", "vCPU_hours": 2.8, "longest_run": "Our DFT code, PBE+D3 single point with band energies (36 atoms, 216 k-points, bands at 129 k-points, spin-polarised): 3.3 min on 16 vCPUs (Intel Xeon)", "notes_on_the_results": {"notes": ["D3's coefficients change steeply with this crystal's size, which may have given it a false cell, energy, modulus or magnetic order."]}}, {"method": "rev-vdW-DF2", "program": "VASP 6.6.1", "values": {"formation energy": -1.342}, "volume_above_measured_percent": 3.7, "magnetic_order": "antiferromagnetic"}, {"method": "revPBE+D3", "program": "our DFT code", "caution": "Some of these results are doubtful; see the notes after them.", "values": {"formation energy": -1.219}, "volume_above_measured_percent": 4.1, "magnetic_order": "antiferromagnetic", "vCPU_hours": 3.5, "longest_run": "Our DFT code, revPBE+D3 single point with band energies (36 atoms, 216 k-points, bands at 129 k-points, spin-polarised): 2.9 min on 16 vCPUs (Intel Xeon)", "notes_on_the_results": {"notes": ["D3's coefficients change steeply with this crystal's size, which may have given it a false cell, energy, modulus or magnetic order."]}}, {"method": "rVV10", "program": "VASP 6.6.1", "values": {"formation energy": -1.373}, "volume_above_measured_percent": 6.9, "magnetic_order": "antiferromagnetic"}, {"method": "vdW-DF-cx", "program": "VASP 6.6.1", "values": {"formation energy": -1.317}, "volume_above_measured_percent": 2.4, "magnetic_order": "antiferromagnetic"}, {"method": "vdW-DF2", "program": "VASP 6.6.1", "values": {"formation energy": -1.367}, "volume_above_measured_percent": 11.2, "magnetic_order": "antiferromagnetic"}, {"method": "vdW-DF3-opt2", "program": "VASP 6.6.1", "values": {"formation energy": -1.377}, "volume_above_measured_percent": 3.2, "magnetic_order": "antiferromagnetic"}], "meta-GGAs": [{"method": "LAK", "program": "VASP 6.6.1", "values": {"formation energy": -1.561}, "volume_above_measured_percent": 3.8, "magnetic_order": "antiferromagnetic, undecided"}, {"method": "MS2", "program": "VASP 6.6.1", "values": {"formation energy": -1.414}, "volume_above_measured_percent": 2.3, "magnetic_order": "antiferromagnetic", "notes_on_the_results": {"notes": ["Its formation energy is from ferromagnetic fcc Co (space group Fm-3m, not its usual form), rhombohedral Sb (space group R-3m) and O₂ molecules."]}}, {"method": "r²SCAN", "program": "our DFT code", "values": {"formation energy": -1.516, "cohesive energy": 4.5}, "volume_above_measured_percent": 1.1, "magnetic_order": "antiferromagnetic", "vCPU_hours": 2.1, "longest_run": "Our DFT code, r²SCAN single point with band energies (36 atoms, 216 k-points, bands at 61 k-points, spin-polarised): 3.9 min on 16 vCPUs (Intel Xeon)", "notes_on_the_results": {"notes": ["Its formation energy is from ferromagnetic fcc Co (space group Fm-3m, lower in r²SCAN than its usual form), rhombohedral Sb (space group R-3m) and O₂ molecules."]}}, {"method": "r²SCAN", "program": "VASP 6.6.1", "values": {"formation energy": -1.51, "cohesive energy": 4.46}, "volume_above_measured_percent": 1.4, "magnetic_order": "antiferromagnetic, undecided", "notes_on_the_results": {"notes": ["Its formation energy is from ferromagnetic fcc Co (space group Fm-3m, lower in r²SCAN than its usual form), rhombohedral Sb (space group R-3m) and O₂ molecules."]}}, {"method": "r²SCAN+D3", "program": "our DFT code", "values": {"formation energy": -1.555}, "volume_above_measured_percent": 0.3, "magnetic_order": "antiferromagnetic", "vCPU_hours": 2.2, "longest_run": "Our DFT code, r²SCAN+D3 single point (36 atoms, 216 k-points, spin-polarised): 2.4 min on 16 vCPUs (Intel Xeon)"}, {"method": "r²SCAN+D4", "program": "our DFT code", "values": {"formation energy": -1.567}, "volume_above_measured_percent": 0.4, "magnetic_order": "antiferromagnetic", "vCPU_hours": 2.4, "longest_run": "Our DFT code, r²SCAN+D4 single point with band energies (36 atoms, 216 k-points, bands at 61 k-points, spin-polarised): 3.5 min on 16 vCPUs (Intel Xeon)"}, {"method": "r²SCAN+rVV10", "program": "our DFT code", "values": {"formation energy": -1.582, "cohesive energy": 4.66}, "volume_above_measured_percent": 0.3, "magnetic_order": "antiferromagnetic", "vCPU_hours": 2.9, "longest_run": "Our DFT code, r²SCAN+rVV10 single point with band energies (36 atoms, 216 k-points, bands at 61 k-points, spin-polarised): 3.5 min on 16 vCPUs (Intel Xeon)", "notes_on_the_results": {"notes": ["Its formation energy is from ferromagnetic fcc Co (space group Fm-3m, lower in r²SCAN+rVV10 than its usual form), rhombohedral Sb (space group R-3m) and O₂ molecules."]}}, {"method": "r²SCAN+rVV10, corrected for spin–orbit coupling", "program": "our DFT code", "structure_from": "r²SCAN+rVV10", "spin_orbit_shift_from": {"formation energy": "r²SCAN+rVV10+SOC in our DFT code"}, "values": {"formation energy": -1.573}, "vCPU_hours": 2.3, "longest_run": "Our DFT code, r²SCAN+rVV10+SOC single point with band energies (36 atoms, 32 k-points, bands at 11 k-points): 8.5 min on 16 vCPUs (Intel Xeon)", "notes_on_the_results": {"notes": ["Its formation energy is from ferromagnetic fcc Co (space group Fm-3m, lower in r²SCAN+rVV10 than its usual form), rhombohedral Sb (space group R-3m) and O₂ molecules."]}}, {"method": "r²SCAN, corrected for spin–orbit coupling", "program": "our DFT code", "structure_from": "r²SCAN", "spin_orbit_shift_from": {"formation energy": "r²SCAN+SOC in our DFT code"}, "values": {"formation energy": -1.506}, "vCPU_hours": 3.6, "longest_run": "Our DFT code, r²SCAN+SOC single point with band energies (36 atoms, 32 k-points, bands at 11 k-points): 54 min on 4 vCPUs (Intel Xeon Platinum 8375C)", "notes_on_the_results": {"notes": ["Its formation energy is from ferromagnetic fcc Co (space group Fm-3m, lower in r²SCAN than its usual form), rhombohedral Sb (space group R-3m) and O₂ molecules."]}}], "functionals with a Hubbard U": [{"method": "PBE+U", "program": "our DFT code", "is_fitted_to_such_measurements": true, "notes": ["The reference energies of O₂, F₂, Cl₂ and each metal with a U, and most values of U, were fitted to measured formation enthalpies, which may have included this crystal's."], "values": {"formation energy": -1.642}, "volume_above_measured_percent": 5.7, "magnetic_order": "antiferromagnetic", "vCPU_hours": 1.8, "longest_run": "Our DFT code, PBE+U single point with band energies (36 atoms, 96 k-points, bands at 61 k-points, spin-polarised): 2.9 min on 16 vCPUs (Intel Xeon)"}, {"method": "r²SCAN+U", "program": "our DFT code", "is_fitted_to_such_measurements": true, "notes": ["The reference energies of O₂, F₂, Cl₂ and each metal with a U, and most values of U, were fitted to measured formation enthalpies, which may have included this crystal's."], "values": {"formation energy": -1.635}, "volume_above_measured_percent": 1.5, "magnetic_order": "antiferromagnetic", "vCPU_hours": 1.4, "longest_run": "Our DFT code, r²SCAN+U single point with band energies (36 atoms, 96 k-points, bands at 52 k-points, spin-polarised): 90 s on 16 vCPUs (AMD EPYC)"}, {"method": "r²SCAN+U, corrected for spin–orbit coupling", "program": "our DFT code", "structure_from": "r²SCAN+U", "spin_orbit_shift_from": {"formation energy": "r²SCAN+U+SOC in our DFT code"}, "is_fitted_to_such_measurements": true, "notes": ["The reference energies of O₂, F₂, Cl₂ and each metal with a U, and most values of U, were fitted to measured formation enthalpies, which may have included this crystal's."], "values": {"formation energy": -1.626}, "vCPU_hours": 1.7, "longest_run": "Our DFT code, r²SCAN+U+SOC single point with band energies (36 atoms, 24 k-points, bands at 10 k-points): 6.4 min on 16 vCPUs (AMD EPYC)"}], "hybrid functionals": [{"method": "HSE06", "program": "our DFT code", "values": {"formation energy": -1.476}, "volume_above_measured_percent": 0.8, "magnetic_order": "antiferromagnetic", "vCPU_hours": 20, "longest_run": "Our DFT code, HSE06 relaxation (18 atoms, 64 k-points, spin-polarised, 5 steps): 5.1 min on 16 vCPUs (AMD EPYC)"}, {"method": "HSE06+D3", "program": "our DFT code", "caution": "Some of these results are doubtful; see the notes after them.", "values": {"formation energy": -1.54}, "volume_above_measured_percent": -1.1, "magnetic_order": "antiferromagnetic", "vCPU_hours": 22, "longest_run": "Our DFT code, HSE06+D3 single point (36 atoms, 32 k-points, spin-polarised): 10 min on 32 vCPUs (Intel Xeon)", "notes_on_the_results": {"notes": ["D3's coefficients change steeply with this crystal's size, which may have given it a false cell, energy, modulus or magnetic order."]}}, {"method": "HSEsol", "program": "our DFT code", "values": {"formation energy": -1.551}, "volume_above_measured_percent": -1.6, "magnetic_order": "antiferromagnetic", "vCPU_hours": 94, "longest_run": "Our DFT code, HSEsol relaxation (36 atoms, 32 k-points, spin-polarised, 6 steps): 79 min on 32 vCPUs (Intel Xeon)"}, {"method": "PBE0", "program": "our DFT code", "values": {"formation energy": -1.491}, "volume_above_measured_percent": 0.7, "magnetic_order": "antiferromagnetic", "vCPU_hours": 27, "longest_run": "Our DFT code, PBE0 single point (36 atoms, 32 k-points, spin-polarised): 17 min on 32 vCPUs (Intel Xeon)"}, {"method": "r²SCAN0", "program": "our DFT code", "values": {"formation energy": -1.687}, "volume_above_measured_percent": -1.2, "magnetic_order": "antiferromagnetic", "vCPU_hours": 25, "longest_run": "Our DFT code, r²SCAN0 single point (36 atoms, 32 k-points, spin-polarised): 11 min on 32 vCPUs (Intel Xeon)", "notes_on_the_results": {"notes": ["Its formation energy is from hcp Co (space group P6_3/mmc, antiferromagnetic in the lowest state that our search found in r²SCAN0, unlike the real metal), rhombohedral Sb (space group R-3m) and O₂ molecules."]}}, {"method": "r²SCANh", "program": "our DFT code", "values": {"formation energy": -1.586}, "volume_above_measured_percent": 0.1, "magnetic_order": "antiferromagnetic", "vCPU_hours": 17, "longest_run": "Our DFT code, r²SCANh single point (36 atoms, 32 k-points, spin-polarised): 5.5 min on 32 vCPUs (AMD EPYC)"}, {"method": "HSE06, corrected for spin–orbit coupling", "program": "our DFT code", "structure_from": "HSE06", "spin_orbit_shift_from": {"formation energy": "r²SCAN+SOC in our DFT code"}, "values": {"formation energy": -1.466}, "vCPU_hours": 2.3, "longest_run": "Our DFT code, r²SCAN+SOC single point with band energies (36 atoms, 32 k-points, bands at 11 k-points): 8.5 min on 16 vCPUs (Intel Xeon)"}]}, "without_a_value": [{"methods": ["B3LYP in our DFT code"], "why": "It ran, and gave no value of this that we count. Its report says: Elemental Sb couldn't be calculated in B3LYP, so there is no formation energy."}, {"methods": ["AM05 in VASP"], "why": "It ran, and gave no value of this that we count. Its report says: Elemental O couldn't be calculated in AM05, so there is no formation energy."}, {"methods": ["SCAN in VASP"], "why": "Our set-up doesn't run it."}, {"methods": ["OFR2 in VASP"], "why": "Our set-up doesn't run it."}]}